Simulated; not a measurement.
{"formula": "Sb3O4F", "space_group": "Cc", "property": "spin–orbit splittings at the band edges", "method": {"name": "r²SCAN with spin–orbit coupling", "program": "dft", "known_error": "In our tests on 11 semiconductors with no atom heavier than tellurium, r²SCAN's split-off energies were typically 5% under the measured ones (in Carrier and Wei, arXiv:cond-mat/0403409), while its gaps are usually too narrow, and its spin splittings have had only one test against measurement (Sakano et al., arXiv:1205.3005)."}, "notes": ["The bands, and so the gap, were made self-consistent with spin–orbit coupling, with no atom moved.", "Coordinates of k are in the reciprocal axes of the conventional cell.", "The remaining notes are on the crystal's structure and ground state.", "The gap in r²SCAN+rVV10 is typically 20 to 30% too narrow, by our tests."], "values": {"r²SCAN_gap_without_the_coupling_eV": 2.87, "r²SCAN_gap_with_the_coupling_eV": 2.81, "valence_top_at": "near k = (0, 0.44, 0.03)", "conduction_bottom_at": "near k = (0.25, 0, −0.06)", "valence_spin_splitting_meV": 3, "valence_spin_splitting_coefficient_α_eV_Å": "under 0.05", "conduction_spin_splitting_meV": 83, "conduction_spin_splitting_coefficient_α_eV_Å": 0.58}, "structure": {"cell": {"a": 20.476, "b": 4.852, "c": 5.597, "beta": 102.66}, "sites": [["Sb", "4a", 0, 0.1992, 0], ["Sb", "4a", 0.1517, 0.2501, 0.6806], ["Sb", "4a", 0.3476, 0.2081, 0.7164], ["O", "4a", 0.0593, 0.1232, 0.6554], ["O", "4a", 0.134, 0.413, 0.3501], ["O", "4a", 0.3939, 0.0483, 0.4704], ["O", "4a", 0.4474, 0.4367, 0.7533], ["F", "4a", 0.2833, 0.1128, 0.1009]], "relaxed_in": "r²SCAN+rVV10", "starting_structure": "a calculated one from the Alexandria database"}, "ground_state": {"method": "r²SCAN+rVV10", "program": "dft", "energy_above_hull_meV_per_atom": 30, "magnetic_order": "none"}, "notes_on_the_results": {"notes": ["Without the coupling, neither edge is a threefold level that lies clear of the other bands, so no split-off energy is given.", "Spins at the valence edge: the band's two branches lie 2.5 meV apart. The edge lies 0.170 Å⁻¹ from the zone-boundary point k = (0.5, 0.5, 0), where time reversal makes them meet, and 1.3 meV higher than the band there. Near that point they have no splitting that is linear in k, or one with a coefficient under 0.05 eV Å. The fit gives about 0.017, which is too small to be resolved here.", "Spins at the conduction edge: the band's two branches lie 83 meV apart. The edge lies 0.094 Å⁻¹ from Γ, where time reversal makes them meet, and 28 meV lower than the band there. Near Γ they part by 2αk, with a linear coefficient α of 0.58 eV Å roughly along [0 0 1], 0.27 along [0 1 0], and next to nothing at right angles to both. The spins mix Rashba's pattern with Dresselhaus's. Their component along any one axis makes up at most 80% of their squared length, with each direction of k weighted by its splitting squared. Rashba's pattern makes up 41% of the spins' squared length, with the same weights.", "The remaining notes are on the crystal's structure and ground state.", "Another structure of this formula, one from the Materials Project in space group P2/c, whose strongest bonds, judged by their lengths, form a three-dimensional network, lies 21 meV per atom below the crystal."]}, "run_times": {"this_property": ["r²SCAN single point (16 atoms, 36 k-points): 8 s on 4 vCPUs (AMD EPYC).", "r²SCAN single point (16 atoms, 160 k-points): 8 s on 16 vCPUs (AMD EPYC).", "r²SCAN single point with band energies (16 atoms, 36 k-points, bands at 75 k-points): 11 s on 16 vCPUs (AMD EPYC).", "r²SCAN single point with band energies, 3 runs (16 atoms, 36 k-points, bands at 15 k-points): 12 to 16 s each on 4 vCPUs (AMD EPYC), summing to 42 s.", "r²SCAN+SOC single point with band energies (16 atoms, 36 k-points, with a search for the band edges over many further k-points): 54 s on 16 vCPUs (AMD EPYC).", "Together these used 23 vCPU-minutes."]}}